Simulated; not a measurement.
{"formula": "Si3N4", "space_group": "P31c", "property": "point defect", "of": {"defect": "Sr on Si's site", "site": ["Si", "6c", 0.082, 0.5125, 0]}, "method": {"name": "HSE06 supercell at one k-point, with the atoms relaxed from where r²SCAN left them after a search in PBEsol, and corrected for its size, with r²SCAN's changes of energy in a larger supercell of 168 atoms", "program": "VASP 6.6.1, with our DFT code for the band gap and the permittivities, and pydefect 0.10.1 for the correction", "known_error": "This sort of defect wasn't checked systematically, but donors' levels deeper than 0.1 eV were 0.3 eV from measured ones on average, and anion vacancies' 0.5 eV; it binds localised holes less deeply than our study in r²SCAN, by up to 2 eV in the widest gaps; those tests had no larger supercell and no relaxation in the hybrid. This method failed a later check on impurities of many sorts, though it would have passed without the cases in Ge. It missed 11 of 52 measured levels, and we allowed at most a fifth. With each missed one put at a band edge, it was off by 17% of the gap on average, and a guess of mid-gap by 24%. That leaves out 54 more, which it hadn't settled or hadn't been run for. Of the 33 in hosts other than Ge it missed 2, and was off by 9%, against that guess's 24%."}, "notes": ["The remaining notes are on the crystal's structure and ground state.", "The gap in r²SCAN is typically 20 to 30% too narrow, by our tests."], "caution": "Some of these results are doubtful; see the notes after them.", "values": {"host_band_gap_eV": 6.13, "stable_charges": null, "transition_levels": [{"charges": "+3/+1", "above_valence_band_eV": null, "below_conduction_band_eV": null}, {"charges": "+1/0", "above_valence_band_eV": 0.55, "below_conduction_band_eV": 5.58}, {"charges": "0/-1", "above_valence_band_eV": 2.75, "below_conduction_band_eV": 3.38}, {"charges": "-1/-2", "above_valence_band_eV": 2.81, "below_conduction_band_eV": 3.32}], "capture_of_a_carrier": {"charge_before": -1, "captures": "electron", "zero_phonon_line_eV": 3.32, "relaxation_energy_eV": 0.97, "mean_phonon_energy_meV": 91, "huang_rhys_factor": 10.7, "classical_barrier_to_nonradiative_capture_eV": 1.42, "emission_peak_if_radiative_eV": 2.35, "emission_width_at_300_K_eV": 0.72}}, "structure": {"cell": {"a": 7.752, "c": 5.62}, "sites": [["Si", "6c", 0.082, 0.5125, 0], ["Si", "6c", 0.0863, 0.8329, 0.2921], ["N", "2a", 0, 0, 0.2927], ["N", "2b", "1/3", "2/3", 0.9444], ["N", "6c", 0.0034, 0.6852, 0.0386], ["N", "6c", 0.0455, 0.3902, 0.2727]], "relaxed_in": "r²SCAN", "starting_structure": "a calculated one from the Materials Project"}, "ground_state": {"method": "r²SCAN", "program": "our DFT code", "energy_above_hull_meV_per_atom": 0, "magnetic_order": "none"}, "notes_on_the_results": {"notes": ["Charges from +4 to −2 were calculated, in a supercell of 84 atoms whose images lie 9.6 Å apart. There, at one mean-value k-point, away from Γ, VASP relaxed 109 defect structures with PBEsol, and then, with r²SCAN, the best at each charge that the defect held. A relaxation stops, often at its first step in the second functional, once it is predicted to gain under 4 meV more in the first or 8 meV in the second, and that gain is counted. One that runs out of steps may have up to 50 meV left. The size correction (after Kumagai and Oba) uses a static permittivity of 7.6 to 7.8 by axis. Each of two sites of Si had its own search through the charges. The numbers here are for the site Si1, on which the defect costs least in PBEsol at a charge of −2.", "VASP then relaxed the perfect cell and eight of the defect's structures in HSE06, on the same lattice. The perfect cell's atoms moved by up to 0.01 Å, which gained 0.00 eV, and the defect's structures were given the same moves beforehand. The valence-band top is the perfect cell's highest level, moved by r²SCAN's step from its k-point to the true top, and the gap of 6.1 eV is HSE06's by our DFT code.", "The study in r²SCAN has these doubts. The closed shell at a charge of +2 came out unstable beside a stable open one, from whose structure it wasn't started. So a lower form or spin of it may have been missed, and its energy and levels aren't settled. That charge may be the lowest in mid-gap, so the energy there isn't settled. There is only a bound on the energy at a charge of +1, so the levels on either side aren't settled, and nor is the energy in mid-gap. By this method a hole also traps itself in the perfect crystal, by perhaps 0.29 eV, so no more than the rest of its depth binds it to the defect. The hybrid started only from its structures, so a level beside a charge of +2 isn't settled here either.", "With r²SCAN, VASP also relaxed the states that are stable or nearly so in a larger supercell, of 168 atoms whose images lie 13.4 Å apart, and corrected them likewise. That changed their energies by +0.42 eV at +3, +0.10 eV at +2, +0.01 eV at 0, −0.04 eV at −1 and −0.12 eV at −2. HSE06 wasn't run in that cell, and its energies at those charges are given the same changes.", "As the Fermi level rises through the gap, the defect's charge seems to go from +3 to +1, then 0, then −1, then −2. (+3/+1) isn't settled, and came out 0.50 eV above the valence-band top and 5.64 eV below the conduction-band bottom. It takes more than one electron at once (negative U), and there the charge +2 lies 1.15 eV higher. (+1/0) lies 0.55 eV above the valence-band top and 5.58 eV below the conduction-band bottom. (0/−1) lies 2.75 eV above the valence-band top and 3.38 eV below the conduction-band bottom. (−1/−2) lies 2.81 eV above the valence-band top and 3.32 eV below the conduction-band bottom.", "Counting from the valence-band top, the study from r²SCAN's energies, in the same gap, has (+3/−1) unsettled at 0.94 eV; (−1/−2) at 3.18 eV. That study's energy at a charge of −1 isn't plain r²SCAN's, whose self-interaction tends to spread a carrier. The trapped hole's energy is taken from its orbital, as calculated in the same structure without that carrier. Not all of that study's levels are settled.", "At a charge of −2, it has 6 N at 2.38 to 2.76 Å, where Si had 4 N at 1.74 Å (of which 1 N is now 4.09 Å away), and lies 2.2 Å off the site. At a charge of −1, with one unpaired electron and 77% of the atoms' spin on one N, it has 6 N at 2.41 to 2.73 Å, where Si had 4 N at 1.74 Å (of which 1 N is now 4.16 Å away), and lies 2.2 Å off the site. At a charge of 0, it has 6 N at 2.41 to 2.69 Å, where Si had 4 N at 1.74 Å (of which 1 N is now 4.79 Å away), and lies 2.2 Å off the site, and one N atom has moved 0.9 Å away from the defect's site, and two N have formed a bond of 1.49 Å. At a charge of +1, with one unpaired electron and 70% of the atoms' spin on one N, it has 7 N at 2.45 to 2.94 Å and 1 Si at 2.98 Å, where Si had 4 N at 1.74 Å and 1 Si at 3.02 Å (of which 1 N is now 4.88 Å away), and lies 2.3 Å off the site, and one N atom has moved 1.0 Å away from the defect's site, and two N have formed a bond of 1.50 Å. At a charge of +3, with one unpaired electron and 71% of the atoms' spin on one N, it has 7 N at 2.47 to 2.88 Å, where Si had 4 N at 1.74 Å (of which 1 N is now 3.79 Å away), and lies 2.1 Å off the site, and one N atom has moved 1.9 Å off its site, and two N have formed a bond of 1.36 Å.", "The defect's own relaxation in HSE06 gained 0.03 eV at +4, 0.02 eV at +3, 0.05 eV at +2, 0.03 eV at +1, 2.32 eV at 0, 0.01 eV at −1 and 0.01 eV at −2. With self-interaction taken out, the study in r²SCAN traps a hole 3.18 eV from the valence-band top, at a charge of −1. Methods can differ by half an eV or more on such a carrier, even on one structure.", "At a charge of −1 the defect can capture an electron from the conduction-band bottom, which frees 3.32 eV. The atoms then move, by 1.4 amu^½ Å in mass-weighted distance, and give 0.97 eV to phonons, so the emission peaks at 2.35 eV. Of that relaxation, 0.19 eV is the correction for the cell's size, mostly for the ions' polarisation beyond it. The motion and its forces are only those within the cell. By the forces that set off that motion, the phonons' mean energy is 91 meV, and so the Huang–Rhys factor is 11. That makes the band 0.70 eV wide at half its height in the cold, and 0.72 eV at 300 K. The two states' parabolas cross 1.4 eV up, which is the classical barrier to capture without light. Any error in HSE06's gap passes into these energies. Stiff modes rule the phonons' mean energy, so the Huang–Rhys factor is a lower bound. In our one test, HSE06 put the emission of C in GaN 0.6 eV too low.", "The levels on the other site are only for information, and are from r²SCAN's energies in the first supercell, counted from HSE06's valence-band top. On Si2 it costs 1.02 eV more in mid-gap, and has (+4/+1) at 0.56 eV; (+1/0) at 1.02 eV; (0/−1) at 1.85 eV; (−1/−2) at 2.60 eV.", "At a charge of −2, −1, 0, +1 and +3 it has moved so far that it is really an interstitial beside a vacancy. This Sr has no valence electron left to give once the defect's charge is −2, so at 0 the further holes are on the host's atoms. Only the nearest neighbours are listed, so longer bonds may be left out. An element's sites are numbered in the order in which the structure lists them.", "The charge −1 is stable by only 0.03 eV, which is within this method's error, so it may not be stable at all. HSE06 often makes so wide a gap too narrow, by a few tenths of an eV or, in the widest, by over 2 eV, so levels may lie further from one edge or both than is given, and one just inside the true gap may be missed.", "Another form of this crystal is 3 meV per atom lower, so this one may be unstable to a distortion that this supercell can't hold.", "This defect has no settled list of stable charges in r²SCAN, HSE06 or DD-RSH-CAM, so the functionals aren't compared on those, or on whether it has donor or acceptor levels. Of the levels that can be compared, (+1/0) differs most: HSE06 and DD-RSH-CAM put it 9% and 19% of the way up their gaps, and differ by 10% of the gap. Levels that aren't settled in r²SCAN, HSE06 or DD-RSH-CAM are left out of this comparison, and the functionals may differ more on those. These results aren't independent: each hybrid starts from r²SCAN's structures and spins and tries no other charge, and r²SCAN takes HSE06's band edges.", "Across a series of dopants on Si's site in this crystal, r²SCAN, HSE06 and DD-RSH-CAM mostly agree on the trend of the levels that all three give as values. Among 11 dopants, 38 pairs of those levels have the same charges and lie at least 5% of the gap apart in some functional, and all three put 37 of these pairs in the same order. That leaves out any level that one of them doesn't settle, on which they may agree less. On whether a dopant can turn positive, negative, both or neither anywhere in the gap, they agree for 6 of the 7 whose stable charges all three give."]}, "run_times": {"this_property": ["Our DFT code, r²SCAN single point (28 atoms, 36 k-points): 8 s on 4 vCPUs (AMD EPYC).", "Our DFT code, HSE06 single point with band energies (28 atoms, 24 k-points, bands at 1 k-point): 51 s on 16 vCPUs (AMD EPYC).", "Our DFT code, r²SCAN single point with band energies (28 atoms, 80 k-points, bands at 4 k-points): 10 s on 4 vCPUs (AMD EPYC).", "Our DFT code, r²SCAN DFPT Γ-point phonons, permittivity and Born charges with their ground state (28 atoms, 36 k-points, further k-points of its own for the field's response): 52 s on 16 vCPUs (AMD EPYC).", "pydefect, finite-size charge corrections, 116 runs: 2 to 4 s each on 4 vCPUs (AMD EPYC), summing to 4.7 min.", "Its runs, timed or not, include those on the perfect crystal, and the semilocal search for the defect's structures."]}}